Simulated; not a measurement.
{"formula": "Tb3ReB7", "space_group": "Cmcm", "property": "relaxed structure and formation energy", "method": {"name": "r²SCAN", "program": "our DFT code", "known_error": "On compounds of trivalent lanthanides with 4f in the core in our tests, it missed measured volumes by 1.5% and five formation enthalpies by 0.1 eV per atom on average. Its competing phases and elements may have used one too. Put on one zero, their energies agreed within 0.13 meV per atom in nine of ten, but about one magnetic run in fifty ended in another state."}, "notes": ["A learned potential took the relaxation's first steps, and DFT finished it. No distortion of lower symmetry was looked for, except any that an order of spins or orbitals brings, so the crystal may be unstable against one.", "The values with spin–orbit coupling rest on a further run, with no atom moved. All the others leave it out. The coupling's change in the states at the Fermi level is from a coarse mesh of k-points, which in our tests left it up to 0.06 per eV per atom off.", "The hull is built from a list of measured and predicted phases of these elements, in the same method. Most of those were relaxed by a learned potential and then loosely by DFT, which in a few left the potential's cell as it was.", "The states at the Fermi level are averaged over about 0.1 eV.", "A label such as Tb1 counts that element's sites, in the structure's order.", "The formation energy is relative to hcp Tb (taken without spin, though weak 5d moments would lower it by about 20 meV per atom), hcp Re and α-rhombohedral B.", "Our list of phases has no other structure of this formula, so none was compared.", "Tb is calculated as trivalent, with its 4f electrons held in the core, so their moment and levels are left out. Its PAW file is pslibrary's, regenerated with an added f projector that was set by agreement with VASP.", "Holding 4f in the core leaves false steps in formation energy from one lanthanide to the next. The energy above the hull mostly cancels these steps. A frozen 4f shell overstates the lanthanides' contraction. In our r²SCAN tests against measured cells, insulators' volumes were typically 2% too large with Pr or Nd and 1 to 2% too small with Dy to Tm, against 0.5% too large with Y, La or Lu.", "Its values with spin–orbit coupling are our DFT code's without it, plus the changes that VASP finds in r²SCAN, since our DFT code can't add it with our PAW files that hold 4f electrons in the core."], "structure": {"cell": {"a": 3.551, "b": 15.856, "c": 9.37}, "sites": [["Tb", "4c", 0, 0.2417, 0.25], ["Tb", "8f", 0, 0.1046, 0.5602], ["Re", "4c", 0, 0.0535, 0.25], ["B", "4c", 0, 0.4587, 0.25], ["B", "8f", 0, 0.2733, 0.5336], ["B", "8f", 0, 0.3684, 0.6509], ["B", "8f", 0, 0.4788, 0.5964]], "relaxed_in": "r²SCAN", "before_relaxation": {"source": "a calculated one from the Materials Project", "space_group": "Cmcm", "cell": {"a": 3.555, "b": 15.857, "c": 9.373}, "sites": [["Tb", "4c", 0, 0.2417, 0.25], ["Tb", "8f", 0, 0.1046, 0.5601], ["Re", "4c", 0, 0.0537, 0.25], ["B", "4c", 0, 0.4587, 0.25], ["B", "8f", 0, 0.2732, 0.5337], ["B", "8f", 0, 0.3683, 0.6509], ["B", "8f", 0, 0.4788, 0.5964]]}}, "values": {"formation_energy_eV_per_atom": -0.666, "energy_above_hull_meV_per_atom": 0, "band_gap_eV": 0.0, "states_at_fermi_level_per_eV_per_atom": 0.32, "unenhanced_sommerfeld_coefficient_mJ_per_K2_per_mol_of_atoms": 0.75, "density_g_per_cm3": 9.3, "volume_Å3_per_atom": 11.99, "magnetic_order_without_4f_moments": "none", "formation_energy_with_spin_orbit_eV_per_atom": -0.657, "band_gap_with_spin_orbit_eV": 0.0, "states_at_fermi_level_with_spin_orbit_per_eV_per_atom": 0.32, "dimensions_of_bonding": 3, "is_polar": false, "nearest_neighbours_Å": {"B–B": 1.75, "Re–B": 2.33, "Tb–B": 2.66}, "neighbours": {"Tb1": "11 B (10 at 2.66 to 2.71 and 1 at 3.44 Å), 1 Re at 2.98 Å and 8 Tb (4 at 3.50, 2 at 3.55 and 2 at 3.63 Å)", "Tb2": "11 B at 2.66 to 2.77 Å, 2 Re at 3.02 and 3.07 Å and 7 Tb at 3.50 to 3.63 Å", "Re": "10 B (2 at 2.33, 4 at 2.34 and 4 at 2.35 Å) and 5 Tb (1 at 2.98, 2 at 3.02 and 2 at 3.07 Å)", "B1": "2 B at 1.75 Å (111° apart), 2 Re at 2.33 Å and 5 Tb (4 at 2.71 and 1 at 3.44 Å)", "B2": "3 B (1 at 1.87 and 2 at 2.02 Å) and 6 Tb at 2.69 to 2.77 Å", "B3 and B4": "3 B at 1.75 to 1.93 Å, 2 Re at 2.34 to 2.35 Å and 4 Tb at 2.66 to 2.69 Å"}, "shortest_distances_of_other_pairs_Å": {"Re–Re": 3.55}, "lowest_mixture_of_other_formulas": [{"formula": "Tb2ReB6", "space_group": "Pbam", "share_of_atoms": 0.818, "formation_energy_eV_per_atom": -0.678, "structure_is_from": "the Materials Project"}, {"formula": "Tb2B5", "space_group": "P2_1/c", "share_of_atoms": 0.127, "formation_energy_eV_per_atom": -0.677, "structure_is_by_analogy": true}, {"formula": "Tb", "share_of_atoms": 0.054}], "energy_above_that_mixture_meV_per_atom": -25}, "notes_on_the_results": {"notes": ["The relaxed crystal is itself among the listed phases, one from the Materials Project, and the Materials Project or the COD lists a sample in its space group.", "No lower state came from starting with parallel or opposed spins. The relaxation ended with a net 0.58 μB in its cell of 22 atoms, which counts as only a trace, so the final run had no spin."]}, "run_times": {"relaxation_and_ground_state": ["The learned potential PET-OMat, first guess at the structure, which DFT may not use (22 atoms): 8 s on 4 vCPUs (Intel Xeon).", "Our DFT code, r²SCAN single point, 2 runs (22 atoms): 17 s (144 k-points, light settings) and 40 s (40 k-points, spin-polarised) on 4 vCPUs (AMD EPYC).", "Our DFT code, r²SCAN single point, 9 runs: from 9 s (22 atoms, 144 k-points, spin-polarised, light settings) to 55 s (44 atoms, 72 k-points, spin-polarised, light settings) on 16 vCPUs (AMD EPYC), summing to 4.2 min.", "Our DFT code, r²SCAN relaxation (22 atoms, 192 k-points, spin-polarised, 6 steps): 39 s on 16 vCPUs (AMD EPYC).", "Our DFT code, r²SCAN single point with band energies (22 atoms, 192 k-points, bands at 181 k-points): 15 s on 16 vCPUs (AMD EPYC)."]}}